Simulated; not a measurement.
{"film": "amorphous In–Ga–Zn oxide (In:Ga:Zn = 1:3:2)", "defect": "one added F", "series": "Added F atoms in amorphous In–Ga–Zn oxide (In:Ga:Zn = 1:3:2), from site to site", "method": "Plane-wave PAW DFT in our DFT code, at the one k-point (¼, ¼, ¼) and at the film's own fixed lattice. r²SCAN found the structures, with the middle of a smooth cutoff at 330 eV in the searches and then at 540 eV. HSE06, DD-PBE0 and HISS are single points at those structures, at 510 eV. DD-PBE0 has 1/ε∞ = 0.294 of exact exchange, by the film's calculated ε∞, and HISS is a double range-separated hybrid. An even number of electrons was relaxed without spin, and then tested for a lower magnetic state in r²SCAN, but not in the hybrids. \"HSE06, relaxed\" is no single point, but has each structure converged again in HSE06. At each charge DFT relaxed starting structures about the site. Where a first round of those gave a form of the wanted sort, with an even number of electrons, a learned potential proposed more. The lowest form of that sort was taken, which needn't be the lowest in the cell. Where hops were searched, it then settled, step by step, into any lower minimum that it reaches with its charge kept, either over less than 0.2 eV or, if that minimum is no hop away, by a way no higher than its lowest hop. The film wasn't annealed about it. Only the ion F⁻ was searched, between the film's atoms or in the place of an O that it pushes out. The first starts lay within about 3.5 Å of the chosen O, and were followed wherever they relaxed to. A formation energy has the Fermi level at the same method's conduction edge, counts F from ½F₂ at rest, and has Kumagai and Oba's correction for a charge's images. The edges are from a 2×2×2 mesh through Γ. Electrons that spread over more than a quarter of the atoms are the band's, and give no value. Atoms' charges and spins, lengths and harmonic wavenumbers are r²SCAN's, the last with all but the defect's own atoms held. A free energy adds the ideal gases, those atoms' modes and an O₂'s spin states, less the chosen O's three modes for each O of the film that those atoms include or replace, and no other change in the film's vibrations or edges. To see whether the glass itself had relaxed, each of r²SCAN's forms was undone and relaxed, which can miss a gain. A form one hop away wasn't, and may include one. It's the end of a hop that was recorded, and others may end lower. In, Ga and Zn count as bonded to O, F or N within 2.65, 2.35 and 2.5 Å, and to Cl within 0.35 more. Two anions are bonded within 2.1 Å, or 2.3 with Cl. A metal's count of O leaves out an added O₂. Its bond to O is broken or made if it passes that length by 0.15 Å on both sides. Coordinates are in Å from the middle of the defect's anions, or from the O that has most of a lone hole, as are a form's distances to the chosen site and to other forms. The film's change leaves out any atom that is added or taken out, with its bonds.", "film's_making": "The film is modelled by 8 cubic, periodic and stoichiometric cells of 168 atoms, with no surface and no hydrogen of their own. A learned potential cooled each from a melt, at 10 K/ps from 1,900 to 700 K, at no pressure. r²SCAN relaxed the cells to zero pressure, though a cube keeps a shear stress of about 1 GPa, and aged them: it put a vacancy (neutral, and +2) or a proton at each O, or a hydride beside each metal atom, relaxed, undid that and relaxed again, and kept any form that was over 0.04 eV lower with no O–O or metal–metal bond. A wider search can still find lower ones. A sputtered or ALD film isn't made so, and its structure may differ.", "known_errors": "At 30 sites of ten such defects in three compositions, r²SCAN's search was repeated with up to twice the starts and other random shakes. Of their 55 forms, 51 kept their energy within 0.05 eV. The other four differed by 0.3 to 0.5 eV (20 to 35% of r²SCAN's mean gap), two each way, so a search can miss a lower form. In cells four times as large, relaxed again in r²SCAN at the lower cutoff and with no new search, 55 formation energies moved by 0.13 eV, and 39 levels by 0.12 (root mean squares; both about 9% of that gap). Those of charged added O, of two holes and of two trapped electrons moved by up to 0.5. At the same structures, 16 r²SCAN levels differed in VASP by 0.04 eV, and 47 formation energies by 0.08 (root mean squares; 3 and 6% of that gap).", "lab_check": "No energy or level of this defect in an amorphous film was compared with a measurement, so those and their trends with composition are unchecked. In crystals, the enthalpies of making ZnF₂ and GaF₃ from their metals' oxides and F₂, with O₂ given off, were compared with measured ones, at 298 K and with r²SCAN's harmonic modes. HSE06's were 2.5% off (0.05 eV for each F; a root mean square), within our bar of 0.2 eV, r²SCAN's and DD-PBE0's 3%, and HISS's 6%. HSE06's gap of amorphous InGaZnO₄ is 21% under measured ones, and DD-PBE0's and HISS's are 8 to 9% over.", "cell": {"atoms": "In12 Ga36 Zn24 O96", "side_Å": 12.89, "film's_density_g/cm³": 5.48}, "site": "cell 5, site 78, an O that was chosen at random, apart from its cell's others", "cell's_gap_eV": {"r²SCAN": 1.63, "HSE06": 2.81, "DD-PBE0": 3.96, "HISS": 3.77, "HSE06, relaxed": 2.85}, "calculated_static_permittivity_in_the_correction": 11.3, "charges": [{"charge": "−1", "starting_structures": "54", "it_is": "a fluoride ion", "its_anions": [{"atom": "F", "its_metals_(and_how_many_O_each_has)": "Zn at 1.95 Å (4 O), Ga at 1.98 Å (5 O)", "Bader_charge_e": -0.81}], "from_the_chosen_site_Å": 6.83, "film's_change": {"furthest_move": "O by 1.68 Å", "move_over_0.5_Å": "2 O, 1 Zn and 1 Ga", "bonds_broken": "2 Ga–O and 1 Zn–O", "bonds_made": "1 In–O and 2 Zn–O"}, "atoms_within_3.5_Å_xyz": "F 0.00 0.00 0.00; Zn -1.06 -1.58 -0.46; Ga 1.43 0.69 1.18; Ga 0.65 1.48 -1.79; O 1.72 1.80 -0.29; O 0.38 -0.25 2.60; O -1.10 2.07 -1.39; O 0.83 -0.08 -2.69; O 2.57 -0.83 0.92; O -0.13 2.30 1.73; O -2.85 -0.70 -0.54; O 0.40 -2.98 -0.30; O -1.68 -2.17 1.41; Ga -0.93 2.96 0.24; Ga 2.03 -2.50 0.26; Zn -3.16 1.16 -0.46", "its_own_atoms'_wavenumbers_cm⁻¹": [462, 267, 173], "formation_energy_eV": {"r²SCAN": -3.44, "HSE06": -3.45, "DD-PBE0": -4.04, "HISS": -4.2, "HSE06, relaxed": -3.49}, "of_which_the_images'_correction_in_r²SCAN_eV": 0.13, "to_add_for_a_free_energy_eV": {"against": "1 bar of F₂", "100 °C": 0.33}}], "notes": ["At charge −1, this is the form into which it settled while its hops were searched, 0.02 eV under the first search's lowest in r²SCAN."], "note_on_the_runs": "A run of rough relaxations has up to four, with the time of all and the steps of the longest.", "run_times": ["rough r²SCAN relaxations of a search, in our DFT code, 17 runs (168 to 169 atoms): 117 to 3,388 s each on 4 vCPUs (AMD EPYC, AMD EPYC 9755, Intel Xeon).", "relaxations with a learned potential, and not DFT (169 atoms): 7 s on one shared H100.", "r²SCAN relaxation and single point, in our DFT code, 4 runs (168 to 169 atoms): 201 to 735 s each on 8 vCPUs (AMD EPYC, AMD EPYC 9755, Intel Xeon).", "single points in HSE06, DD-PBE0, HISS, with the search for lower states, in our DFT code, 2 runs (169 atoms): 44 to 51 s each on one H100.", "HSE06 relaxation and single point, in our DFT code, 2 runs (169 atoms): 23 to 25 s each on one H100.", "r²SCAN force constants by finite differences, in our DFT code, 3 runs (168 to 169 atoms): 217 to 980 s each on 8 vCPUs (AMD EPYC, AMD EPYC 9755, Intel Xeon).", "the molecule F₂ in each method, with its modes, in our DFT code (2 atoms): 341 s on 8 vCPUs (Intel Xeon).", "rough r²SCAN relaxations of a search, in our DFT code (168 atoms): 69 s on 8 vCPUs (AMD EPYC).", "single points in HSE06, DD-PBE0, HISS, with the search for lower states, in our DFT code (168 atoms): 50 s on one H200.", "HSE06 relaxation and single point, in our DFT code (168 atoms): 25 s on one H200.", "single points in r²SCAN, HSE06, DD-PBE0, HISS, with the search for lower states, in our DFT code (168 atoms): 118 s on one H200.", "single points in HSE06, with the search for lower states, in our DFT code (168 atoms): 45 s on one H100."]}